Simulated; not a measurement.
{"formula": "Rb2NaHgCl5", "space_group": "Cmc2_1", "property": "Bader charges", "method": {"name": "r²SCAN+rVV10, with Bader's analysis of the density", "program": "our DFT code", "known_error": "In our tests on over 100 crystals, our DFT code's and VASP's mean charges of an element differed by 0.01 e in the median, and by about 0.3 e at most, in perchlorates, where our DFT code's match a calculation with all the electrons."}, "notes": ["Sites are numbered by element in the order of the structure's list, and are given only where an element's atoms differ by 0.05 e or more.", "A Bader charge is not an oxidation state: in a salt it's usually smaller, and in an alloy it also counts how the atoms share the space.", "Our own script averages the atoms' charges, and gives any maximum of the density on a bond between two like atoms of a non-metal or metalloid to those atoms.", "The values leave out spin–orbit coupling.", "The remaining notes are on the crystal's structure and ground state.", "The gap of a halide in r²SCAN+rVV10 is typically 25 to 35% too narrow, by our tests."], "structure": {"cell": {"a": 4.309, "b": 17.784, "c": 13.402}, "sites": [["Rb", "4a", 0, 0.1046, 0], ["Rb", "4a", 0, 0.1396, 0.3898], ["Na", "4a", 0, 0.4601, 0.2351], ["Hg", "4a", 0, 0.2127, 0.6726], ["Cl", "4a", 0, 0.0705, 0.6334], ["Cl", "4a", 0, 0.2794, 0.0404], ["Cl", "4a", 0, 0.3128, 0.3082], ["Cl", "4a", 0, 0.3546, 0.6923], ["Cl", "4a", 0, 0.4908, 0.9152]], "relaxed_in": "r²SCAN+rVV10", "starting_structure": "a calculated one from the Alexandria database"}, "values": {"mean_charges_e": {"Rb": 0.86, "Na": 0.87, "Hg": 0.94, "Cl": -0.71}, "charges_of_unlike_sites_e": {"Cl1": -0.68, "Cl2": -0.66, "Cl3": -0.69, "Cl4": -0.66, "Cl5": -0.84}, "mean_basin_volumes_Å3": {"Rb": 27.4, "Na": 9.8, "Hg": 20.9, "Cl": 34.0}}, "ground_state": {"method": "r²SCAN+rVV10", "program": "our DFT code", "energy_above_hull_meV_per_atom": 50, "magnetic_order": "none"}, "run_times": {"this_property": ["Our DFT code, r²SCAN+rVV10 single point with Bader charges (18 atoms, 96 k-points): 55 s on 16 vCPUs (Intel Xeon)."]}}